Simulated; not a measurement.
{"formula": "KAlSb4", "space_group": "Pnma", "property": "Mössbauer parameters", "of": {"nucleus": "121Sb"}, "method": {"name": "r²SCAN+rVV10", "program": "dft", "known_error": "In our tests its isomer shifts missed 16 measured ones by 0.5 mm/s on average, and its quadrupole couplings missed 83 measured ones of various elements, three of them Sb's, by 10% in the median."}, "notes": ["The parameters are for atoms at rest. Velocities are for the γ ray of 37.13 keV. The coupling is eQVzz, for the ground level's tabulated quadrupole moment Q of −543 mb (Stone, IAEA, INDC(NDS)-0833, 2021). A site's number counts its element's sites in the structure's order.", "The isomer shift is against InSb, from the density at the nucleus by a straight line that is fitted to the measured shifts of 16 sites. In our tests that line put InSb itself at +0.47 mm/s, and not at zero. How well it ranks similar crystals hasn't been tested.", "Spin–orbit coupling is left out, which can move the gradients at and beside Sb. In our tests it moved some heavy elements' by next to nothing, and Bi's in Bi₂Se₃ by over half.", "The remaining notes are on the crystal's structure and ground state.", "Without spin–orbit coupling, a narrow gap in r²SCAN+rVV10 of a compound of Sb, Te, Hg or Tl can be too wide as well as too narrow."], "values": {"sites": {"Sb1": {"isomer_shift_mm_per_s": -0.96, "quadrupole_coupling_mm_per_s": 15.67, "Vzz_1e21_V_per_m2": -35.7, "asymmetry": 0.28, "Vzz_axis": "at 21° to its shortest bond (to Al)"}, "Sb2": {"isomer_shift_mm_per_s": 0.1, "quadrupole_coupling_mm_per_s": -13.43, "Vzz_1e21_V_per_m2": 30.6, "asymmetry": 0.36, "Vzz_axis": "towards a neighbouring Sb"}, "Sb3": {"isomer_shift_mm_per_s": -1.0, "quadrupole_coupling_mm_per_s": 15.47, "Vzz_1e21_V_per_m2": -35.3, "asymmetry": 0.23, "Vzz_axis": "along c"}, "Sb4": {"isomer_shift_mm_per_s": -2.34, "quadrupole_coupling_mm_per_s": 6.28, "Vzz_1e21_V_per_m2": -14.3, "asymmetry": 0.08, "Vzz_axis": "at 58° to its shortest bond (to Sb)"}}, "mean_isomer_shift_mm_per_s": -1.05}, "structure": {"cell": {"a": 10.4, "b": 4.229, "c": 17.908}, "sites": [["K", "4c", 0.1797, 0.25, 0.0661], ["Al", "4c", 0.315, 0.25, 0.8689], ["Sb", "4c", 0.0344, 0.25, 0.5504], ["Sb", "4c", 0.3333, 0.25, 0.4005], ["Sb", "4c", 0.3818, 0.25, 0.7244], ["Sb", "4c", 0.4353, 0.25, 0.253]], "relaxed_in": "r²SCAN+rVV10", "starting_structure": "a calculated one from the Materials Project"}, "ground_state": {"method": "r²SCAN+rVV10", "program": "dft", "energy_above_hull_meV_per_atom": 0, "magnetic_order": "none"}, "notes_on_the_results": {"notes": ["By Löwdin's projections, Sb1's valence shell holds 1.68 s and 3.44 p electrons, of which the p orbital along the axis of Vzz holds 1.41 electrons, and the two across it 1.02 each on average; Sb2's valence shell holds 1.60 s and 3.70 p electrons, of which the p orbital along the axis of Vzz holds 1.02 electrons, and the two across it 1.34 each on average; Sb3's valence shell holds 1.69 s and 3.47 p electrons, of which the p orbital along the axis of Vzz holds 1.41 electrons, and the two across it 1.03 each on average. These counts move charge from anions to cations, so they compare only between sites with like neighbours, and to about 0.03 electron. In our tests such counts followed large changes of a gradient, but not always those of about 10%. In a few test crystals an s electron was worth about −19 mm/s of shift, and a p electron +1."]}, "run_times": {"this_property": ["r²SCAN+rVV10 single point with electric field gradients (24 atoms, 60 k-points): 16 s on 16 vCPUs (AMD EPYC).", "r²SCAN+rVV10 single point (24 atoms, 60 k-points): 30 s on 16 vCPUs (AMD EPYC).", "Together these used 12 vCPU-minutes."]}}